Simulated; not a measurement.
{"formula": "SrV2F12", "space_group": "P-4m2", "property": "phonon spectrum", "method": {"name": "harmonic phonons by finite displacements in r²SCAN+rVV10", "program": "Our DFT code for the forces and phonopy 4.13 for the interpolation, with our own scripts for the force constants and sums", "known_error": "In our tests of r²SCAN, 11 of 136 crystals with a measured structure had an imaginary mode, and in 7 crystals whose lowest mode was at 20i to 73i cm⁻¹, VASP's lay within 9 cm⁻¹ of it."}, "notes": ["The force constants are from frozen waves at 6 distinct wavevectors, on a superlattice that is at least 10 Å across.", "The LO–TO splitting is from Born charges and ε∞ found by perturbation theory in our DFT code with r²SCAN.", "The optical frequencies at Γ are without the shift of the longitudinal modes.", "The zone's boundary is listed only where a wave doubles the cell.", "The dispersion's lines are in the reciprocal axes of the conventional cell, and run from Γ up to the wave that doubles the primitive cell. A point with * is interpolated, which is least sure for the lowest branches, and can make a real mode imaginary. At ζ = 0 the longitudinal modes have their shift for that direction.", "A negative frequency is an imaginary one.", "The remaining notes are on the crystal's structure and ground state.", "The gap of a halide in r²SCAN+rVV10 is typically 25 to 35% too narrow, by our tests."], "caution": "Some of these results are doubtful; see the notes after them.", "values": {"has_imaginary_modes": true, "most_imaginary_frequency_cm-1": -53, "most_imaginary_at": "Z", "highest_frequency_cm-1": 825, "optical_frequencies_at_gamma_cm-1": [-52, -49, -32, -32, 45, 45, 82, 82, 100, 120, 120, 149, 157, 157, 168, 173, 188, 188, 285, 285, 301, 301, 307, 325, 334, 334, 360, 365, 365, 366, 450, 471, 551, 551, 678, 681, 685, 685, 698, 698, 768, 790], "highest_longitudinal_frequency_at_gamma_cm-1": 825, "frequencies_at_zone_boundary_cm-1": {"Z": [-53, -49, 22, 22, 29, 29, 42, 50, 50, 62, 62, 88, 118, 118, 157, 157, 163, 168, 173, 188, 188, 286, 286, 301, 301, 329, 330, 334, 334, 363, 365, 365, 366, 451, 498, 551, 551, 679, 682, 687, 687, 696, 696, 796, 821], "M": [-44, 40, 53, 53, 56, 58, 74, 78, 103, 120, 120, 129, 131, 132, 132, 151, 152, 178, 178, 204, 205, 278, 288, 303, 305, 305, 311, 328, 341, 341, 343, 365, 394, 449, 449, 595, 595, 670, 670, 690, 707, 713, 736, 771, 771], "R": [-16, 22, 37, 40, 42, 46, 57, 59, 79, 82, 94, 118, 119, 136, 136, 142, 168, 168, 177, 190, 210, 274, 294, 295, 307, 308, 317, 332, 343, 351, 354, 362, 388, 452, 454, 566, 574, 658, 672, 675, 675, 723, 734, 795, 804], "X": [-15, 23, 40, 41, 50, 57, 57, 57, 74, 75, 94, 113, 119, 133, 140, 147, 169, 174, 176, 183, 210, 274, 295, 296, 306, 308, 318, 332, 342, 351, 354, 362, 389, 452, 454, 566, 574, 658, 673, 675, 675, 745, 764, 777, 780], "A": [33, 40, 46, 52, 52, 67, 71, 75, 89, 120, 120, 124, 133, 133, 136, 150, 153, 178, 178, 202, 208, 279, 287, 303, 306, 306, 311, 329, 341, 341, 343, 366, 393, 449, 449, 592, 592, 670, 670, 698, 699, 722, 727, 774, 774]}, "dispersion_cm-1": {"(ζ, 0, 0)": {"ζ = 0": [-52, -49, -32, -32, 0, 0, 0, 45, 46, 82, 86, 100, 120, 142, 149, 157, 157, 168, 173, 188, 188, 285, 290, 301, 303, 307, 325, 334, 340, 360, 365, 366, 379, 450, 471, 551, 551, 678, 681, 685, 694, 698, 768, 776, 790], "ζ = 1/4*": [-24, -13, 4, 20, 30, 31, 50, 55, 65, 74, 82, 99, 119, 142, 148, 151, 163, 171, 175, 186, 198, 280, 293, 299, 304, 307, 322, 333, 341, 356, 359, 363, 385, 451, 462, 558, 561, 673, 673, 678, 687, 720, 770, 774, 785], "ζ = 1/2": [-15, 23, 40, 41, 50, 57, 57, 57, 74, 75, 94, 113, 119, 133, 140, 147, 169, 174, 176, 183, 210, 274, 295, 296, 306, 308, 318, 332, 342, 351, 354, 362, 389, 452, 454, 566, 574, 658, 673, 675, 675, 745, 764, 777, 780]}, "(ζ, ζ, 0)": {"ζ = 0": [-52, -49, -32, -32, 0, 0, 0, 45, 46, 82, 86, 100, 120, 142, 149, 157, 157, 168, 173, 188, 188, 285, 290, 301, 303, 307, 325, 334, 340, 360, 365, 366, 379, 450, 471, 551, 551, 678, 681, 685, 694, 698, 768, 776, 790], "ζ = 1/4*": [-33, 32, 43, 44, 54, 56, 63, 63, 74, 76, 88, 101, 129, 137, 142, 157, 157, 173, 176, 196, 196, 283, 289, 301, 301, 307, 319, 331, 342, 350, 353, 365, 388, 450, 457, 569, 571, 669, 675, 691, 705, 713, 752, 770, 780], "ζ = 1/2": [-44, 40, 53, 53, 56, 58, 74, 78, 103, 120, 120, 129, 131, 132, 132, 151, 152, 178, 178, 204, 205, 278, 288, 303, 305, 305, 311, 328, 341, 341, 343, 365, 394, 449, 449, 595, 595, 670, 670, 690, 707, 713, 736, 771, 771]}, "(0, 0, ζ)": {"ζ = 0": [-52, -49, -32, -32, 0, 0, 0, 45, 45, 82, 82, 100, 120, 120, 157, 157, 162, 168, 173, 188, 188, 285, 285, 301, 301, 325, 333, 334, 334, 364, 365, 365, 366, 450, 499, 551, 551, 681, 681, 685, 685, 698, 698, 790, 825], "ζ = 1/4*": [-52, -49, -15, -15, 17, 17, 27, 44, 44, 76, 76, 95, 119, 119, 157, 157, 162, 168, 173, 188, 188, 285, 285, 301, 301, 326, 332, 334, 334, 364, 365, 365, 366, 451, 499, 551, 551, 680, 681, 686, 686, 697, 697, 793, 823], "ζ = 1/2": [-53, -49, 22, 22, 29, 29, 42, 50, 50, 62, 62, 88, 118, 118, 157, 157, 163, 168, 173, 188, 188, 286, 286, 301, 301, 329, 330, 334, 334, 363, 365, 365, 366, 451, 498, 551, 551, 679, 682, 687, 687, 696, 696, 796, 821]}}, "density_of_states": {"bin_width_cm-1": 50, "percent_of_modes": [9, 13, 10, 11, 2, 6, 13, 7, 1, 4, 0, 4, 0, 8, 5, 4, 1], "percent_imaginary": 2.3}, "mean_frequency_cm-1": null, "zero_point_energy_meV_per_atom": null, "vibrational_entropy_J_per_K_mol_atoms": null, "isochoric_heat_capacity_J_per_K_mol_atoms": null}, "structure": {"cell": {"a": 5.224, "c": 8.033}, "sites": [["Sr", "1a", 0, 0, 0], ["V", "2g", 0, 0.5, 0.2717], ["F", "2g", 0, 0.5, 0.033], ["F", "2g", 0, 0.5, 0.4843], ["F", "8l", 0.2343, 0.2582, 0.2469]], "relaxed_in": "r²SCAN+rVV10", "starting_structure": "a calculated one, made by putting other elements into a structure from the Materials Project or the Crystallography Open Database and relaxing it with the learned potential PET-OMat"}, "ground_state": {"method": "r²SCAN+rVV10", "program": "our DFT code", "energy_above_hull_meV_per_atom": 55, "magnetic_order": "none"}, "notes_on_the_results": {"notes": ["There are imaginary modes at 5 of the 6 wavevectors that were calculated. The lowest calculated mode is 53i cm⁻¹ at Z. It has 100% of its kinetic energy on F, and moves the atoms mostly perpendicular to c. F moves furthest. So the crystal would distort at 0 K, unless zero-point motion prevents it. Heat can make such a structure stable, which harmonic phonons can't show.", "The sums over the modes don't count as values, since they need every mode to be real. With every imaginary mode, which is 2.3% of all, taken as a real one of the same size, the sums over the zone give a mean frequency of 308 cm⁻¹, a zero-point energy of 57.3 meV per atom, and at 298 K an entropy of 28.2 and a heat capacity of 19.9 J/(K·mol of atoms). The lowest gap in the spectrum runs from 210 to 274 cm⁻¹.", "The remaining notes are on the crystal's structure and ground state.", "The crystal lies 55 meV per atom above another structure of this formula, one built by analogy with a form of MgCr₂F₁₂, in space group P-1."]}, "run_times": {"this_property": ["Our DFT code, r²SCAN+rVV10 single point (15 atoms, 64 k-points): 15 s on 4 vCPUs (AMD EPYC).", "Our DFT code, r²SCAN+rVV10 single point, 61 runs: from 7 s (15 atoms, 64 k-points) to 20 s (30 atoms, 32 k-points) on 16 vCPUs (AMD EPYC), summing to 13 min.", "Our DFT code, r²SCAN DFPT permittivity and Born charges with their ground state (15 atoms, 36 k-points, further k-points of its own for the field's response): 30 s on 4 vCPUs (AMD EPYC).", "phonopy, phonon spectrum and thermal properties from given force constants (15 atoms): 3 s on 4 vCPUs (AMD EPYC).", "phonopy, phonon density of states from given force constants (15 atoms): 2 s on 4 vCPUs (AMD EPYC).", "phonopy, phonon dispersion from given force constants (15 atoms): 2 s on 4 vCPUs (AMD EPYC).", "Together these used 3.6 vCPU-hours."]}}